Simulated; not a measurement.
{"formula": "WCo5Ga4", "space_group": "P4/mmm", "property": "plasma frequency and Fermi velocity", "method": {"name": "r²SCAN", "program": "The DFT code and BoltzTraP2 26.3.1", "known_error": "In our tests on 28 metals, its plasma frequencies missed the measured ones by 13% in the median and were mostly too high, most of all in the magnets Fe and FeSn, at 1.7 and 2.6 times the measured."}, "notes": ["BoltzTraP2 interpolated the bands from 218 irreducible k-points. The sums over the Fermi surface are at 300 K, without spin–orbit coupling. The plasma frequency is Drude's, unscreened. All electrons are taken to have one mean free path λ, which isn't calculated. Correlations that make electrons heavier are left out.", "These are the figures of the magnetic order that is given, and can change much with that order.", "The remaining notes are on the crystal's structure and ground state.", "r²SCAN puts the magnetic metals Cr, Fe and Co too low in energy beside many of their compounds, so one that has been made can seem unstable, most of all where that element is among its competing phases.", "r²SCAN can give a metal moments that are too large, or that the real one lacks, and can choose the wrong order."], "values": {"plasma_frequency_eV": 3.73, "rms_fermi_velocity_1e5_m_per_s": 4.87, "resistivity_times_mean_free_path_1e-16_ohm_m2": 18.8, "lowest_plasma_frequency_eV": 2.38, "highest_plasma_frequency_eV": 4.24, "resistivity_times_mean_free_path_along_best_axis_1e-16_ohm_m2": 14.6, "resistivity_times_mean_free_path_along_worst_axis_1e-16_ohm_m2": 44.6, "spin_polarisation_of_current_percent": 1}, "structure": {"cell": {"a": 2.806, "c": 15.276}, "sites": [["W", "1a", 0, 0, 0], ["Co", "1d", 0.5, 0.5, 0.5], ["Co", "2h", 0.5, 0.5, 0.1116], ["Co", "2h", 0.5, 0.5, 0.3077], ["Ga", "2g", 0, 0, 0.2109], ["Ga", "2g", 0, 0, 0.4037]], "relaxed_in": "r²SCAN", "starting_structure": "a calculated one from the Alexandria database"}, "ground_state": {"method": "r²SCAN", "program": "dft", "energy_above_hull_meV_per_atom": 24, "magnetic_order": "ferrimagnetic"}, "notes_on_the_results": {"notes": ["The plasma frequency is 4.24 eV in the ab plane and 2.38 along c, with a root mean square of 3.73.", "The resistivity times λ is 14.6 × 10⁻¹⁶ Ω m² in the ab plane and 44.6 along c, with a harmonic mean of 18.8.", "The mean plasma frequency is 2.65 eV for the majority spin and 2.62 eV for the minority spin, which add in squares. In these sums the two spins have 0.15 and 0.12 states per eV and atom, with root-mean-square velocities of 4.71 and 5.05 × 10⁵ m/s. With one relaxation time, the current's spin polarisation is 1%, in favour of the majority spin."]}, "run_times": {"this_property": ["r²SCAN single point with band energies, 5 runs (20 atoms, 392 k-points, spin-polarised): from 37 s (bands at 40 k-points) to 1.9 min (bands at 320 k-points) on 16 vCPUs (AMD EPYC), summing to 6.2 min.", "BoltzTraP2, band interpolation and Boltzmann transport, 3 runs (20 atoms, 26 bands): from 4 s (40 irreducible k-points) to 6 s (218 irreducible k-points) on 4 vCPUs (AMD EPYC), summing to 15 s.", "Together these used 99 vCPU-minutes."]}}